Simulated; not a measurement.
{"material": "amorphous SiO₂/largely crystalline HfO₂ with an oxide layer of 75% Li and 25% Ba", "family": "dipole layers between amorphous silica and largely crystalline hafnia", "design": {"dopant": "Li", "codopant": "Ba", "share": 25}, "added_cations_1e14_per_cm2": {"Ba": 1.81, "Li": 5.44}, "method": "Learned potentials made this structure. NEP89 quenched the two films, and PET-MAD relaxed them, and then, with every mass set to 25 u, melted the middle of the stack at 5000 K, held it at 3200 K for 4.5 ps, cooled it to 1400 K in 9 ps and then to 100 K, and relaxed it. r²SCAN at 500 eV (PAW, Γ point, dipole correction) then relaxed it for up to 12 steps, towards 0.12 eV/Å. Atoms tagged 0 stayed where the potentials put them, and those tagged 2 moved as one body. The undoped stacks' and crystalline oxides' values were calculated beforehand in the DFT code, with the same PAW files. A threshold shift is the vacuum step of a blank, which is the same stack with a layer of HfO₂, less this stack's.", "check_against_measurements": "This method missed its check: for six elements, differences between mean shifts were 0.32 V off, where 0.25 was allowed and predicting no change gives 0.44. That supports a large change's direction, and not its size. The other quantities are unchecked. No measured shift was compared for Ba. No measured shift was compared for Li.", "limits": "There is no silicon channel, gate metal or fixed charge, and the layer was put at the interface by hand. The potentials have no explicit long-range electrostatics. PET-MAD's energies favour large dipoles more than r²SCAN's do, so it probably exaggerates differences between layers. The slab's free faces can set its gap. The melt's height is fixed by an assumed volume for each oxide, which the added thickness mostly repeats.", "note": "This is one small glass. Its step scatters from glass to glass by 0.6 to 1.2 V, depending on the layer, so only the mean of many is a prediction. A state's shares are as the DFT code divides it among the atoms, and another division would give other shares.", "zero_of_the_shifts": "The blank only adds HfO₂ to HfO₂, which should shift nothing, yet its vacuum step lies 0.26 ± 0.05 V from that of the stack with no layer, for an unknown cause. So the zero of these shifts is unsure by about that much, and those from the blank were mostly more negative than the measured ones.", "threshold_shift_of_all_cells_V": {"mean": -1.077, "standard_error": 0.077, "cells": 126, "mean_from_the_stack_with_no_layer": -0.805}, "r2SCAN": {"vacuum_step_hafnia_less_silica_eV": -0.978, "slab_gap_eV": 4.027, "highest_filled_state_shares": {"O": 0.93, "Si": 0.05, "Hf": 0.0, "Li": 0.02, "Ba": 0.0}, "lowest_empty_state_shares": {"O": 0.39, "Si": 0.0, "Hf": 0.61, "Li": 0.0, "Ba": 0.0}, "threshold_shift_V": -0.566, "largest_force_left_eV_per_angstrom": 0.044, "dopants": {"Ba": {"effective_coordination_number": 6.36, "oxygen_bond_angstrom": 2.761, "share_of_its_oxygens_on_Si": 0.67, "share_of_its_oxygens_on_Hf": 0.47}, "Li": {"effective_coordination_number": 3.1, "oxygen_bond_angstrom": 1.972, "share_of_its_oxygens_on_Si": 0.75, "share_of_its_oxygens_on_Hf": 0.38}}, "Si_O_Si_bridges": 42, "oxygens_on_one_Si": 12, "O_O_bonds": 0}, "structure_from_the_learned_potentials": {"cell_angstrom": [10.5, 10.5, 28.0], "elements": "O Si Si Si O O O Si O O O O O O O Si O O Si Si O O Si O O Si O O Si O Si O Si O Si O O O Si O O O O O Si Si O O O Si O O O O Si O O Si O O O O O Si O Si O Si Si Si O O O O O Hf O Hf O O Hf Hf Hf Hf Hf O O O Hf O O O O Hf O Hf O O O O O O O O O O O O O Hf O Hf Hf O Hf Hf O O O O Hf Hf O O O Hf O O Hf O Hf Hf Hf O O O Hf O O O O Hf O O Li O O Li Li O Li O Li Ba Ba O Li", "tags": "1110101001101010110001001000111010000111111011110110101010000101001110101111211111112121212222212212122212221221222111112111222111222211221221211111111111111", "positions_angstrom": [[10.134, 0.637, 11.81], [6.666, 9.839, 10.43], [0.97, 4.719, 11.106], [6.634, 8.382, 7.464], [5.161, 9.643, 11.396], [3.826, 2.789, 8.778], [7.64, 8.994, 11.456], [9.465, 2.589, 8.231], [0.504, 2.255, 7.767], [9.814, 8.961, 13.044], [2.037, 7.395, 9.823], [0.215, 10.23, 7.725], [7.674, 8.386, 14.171], [9.564, 5.928, 6.044], [6.853, 0.882, 10.396], [0.152, 10.073, 6.089], [0.347, 3.261, 11.57], [7.194, 4.333, 11.339], [8.408, 1.641, 5.794], [4.251, 2.934, 7.239], [5.741, 6.997, 7.465], [3.748, 0.806, 12.977], [5.97, 5.375, 7.386], [7.142, 5.053, 6.323], [6.162, 6.441, 11.136], [5.689, 0.572, 6.057], [8.088, 7.968, 6.92], [10.138, 7.206, 8.354], [0.003, 1.852, 10.834], [1.507, 5.534, 14.923], [6.036, 4.992, 10.348], [8.391, 1.663, 7.429], [3.352, 3.566, 10.072], [6.766, 9.087, 8.906], [2.854, 0.858, 6.102], [1.548, 0.157, 5.43], [4.211, 0.313, 5.387], [1.245, 1.102, 9.955], [0.462, 7.304, 9.766], [4.616, 9.127, 14.038], [4.476, 4.638, 10.537], [7.844, 0.696, 15.501], [1.964, 4.331, 9.867], [4.683, 4.481, 6.939], [8.34, 8.29, 12.728], [0.222, 9.562, 11.813], [1.779, 9.614, 12.148], [9.346, 2.254, 9.796], [3.076, 2.492, 6.177], [5.042, 10.228, 12.964], [0.008, 5.887, 10.583], [6.43, 4.784, 8.822], [10.335, 8.641, 10.535], [9.149, 4.119, 7.835], [7.253, 5.76, 12.231], [2.651, 0.53, 7.712], [1.888, 5.23, 12.365], [9.586, 7.378, 6.821], [9.504, 0.503, 5.396], [8.792, 3.213, 5.396], [6.974, 1.133, 5.206], [3.158, 2.453, 11.235], [6.045, 9.573, 6.551], [3.68, 2.428, 12.788], [5.433, 1.809, 7.093], [8.686, 4.574, 6.341], [7.314, 2.998, 14.256], [6.775, 1.529, 14.616], [2.45, 4.8, 13.881], [1.196, 0.878, 8.346], [6.394, 0.599, 13.305], [10.424, 8.464, 5.924], [8.448, 2.38, 19.172], [1.748, 0.177, 15.523], [6.373, 7.776, 16.896], [4.812, 6.426, 17.399], [10.199, 1.111, 20.979], [3.104, 3.841, 18.675], [4.926, 7.915, 19.056], [8.426, 4.874, 18.474], [4.96, 1.488, 17.348], [10.194, 3.706, 18.529], [10.23, 8.556, 18.576], [6.86, 8.792, 18.551], [6.699, 4.89, 22.368], [1.492, 2.444, 19.105], [4.95, 8.842, 22.732], [4.886, 2.509, 19.106], [4.95, 7.474, 21.262], [1.372, 4.952, 18.764], [3.195, 3.64, 20.782], [6.699, 6.358, 20.973], [10.202, 3.64, 20.785], [10.198, 4.889, 22.37], [3.197, 1.111, 20.976], [8.283, 1.198, 17.479], [4.946, 3.593, 22.732], [1.452, 8.839, 22.733], [5.102, 3.104, 12.847], [10.198, 6.359, 20.977], [6.379, 0.163, 18.042], [1.451, 3.592, 22.744], [1.448, 0.782, 22.794], [8.449, 0.785, 22.793], [10.177, 1.926, 17.22], [8.445, 6.037, 22.791], [6.706, 3.638, 20.784], [4.95, 0.783, 22.786], [5.044, 5.121, 18.914], [4.95, 2.224, 21.261], [6.706, 8.887, 20.778], [1.604, 1.092, 17.186], [1.448, 7.474, 21.259], [1.448, 6.035, 22.791], [8.45, 7.476, 21.259], [1.368, 5.976, 16.916], [6.788, 2.613, 17.24], [10.498, 7.497, 16.929], [5.304, 1.864, 15.328], [1.496, 7.593, 19.165], [10.199, 10.136, 22.365], [3.008, 8.877, 18.639], [1.214, 10.007, 18.391], [2.581, 3.132, 13.772], [3.201, 6.36, 20.977], [6.701, 10.139, 22.363], [10.201, 8.888, 20.778], [8.757, 9.803, 17.891], [6.747, 3.958, 18.721], [8.438, 7.654, 19.159], [1.448, 2.226, 21.268], [8.451, 2.228, 21.266], [3.198, 10.135, 22.363], [8.454, 3.594, 22.743], [5.974, 5.071, 16.373], [10.41, 4.635, 16.769], [3.198, 4.888, 22.368], [6.703, 1.11, 20.974], [3.151, 2.49, 17.107], [4.951, 6.036, 22.794], [8.452, 8.842, 22.735], [5.617, 4.157, 14.599], [3.198, 8.887, 20.777], [3.259, 5.145, 17.073], [3.246, 9.375, 15.681], [3.65, 10.447, 17.544], [3.978, 5.307, 14.048], [2.042, 0.1, 13.758], [8.891, 9.765, 14.76], [8.548, 6.693, 12.333], [6.837, 2.187, 11.699], [3.184, 7.722, 16.988], [2.806, 0.348, 11.064], [3.526, 7.405, 11.791], [8.448, 6.122, 15.907], [6.708, 5.57, 13.712], [6.098, 8.465, 15.043]]}, "structure_after_r2SCAN": {"cell_angstrom": [10.5, 10.5, 28.0], "elements": "O Si Si Si O O O Si O O O O O O O Si O O Si Si O O Si O O Si O O Si O Si O Si O Si O O O Si O O O O O Si Si O O O Si O O O O Si O O Si O O O O O Si O Si O Si Si Si O O O O O Hf O Hf O O Hf Hf Hf Hf Hf O O O Hf O O O O Hf O Hf O O O O O O O O O O O O O Hf O Hf Hf O Hf Hf O O O O Hf Hf O O O Hf O O Hf O Hf Hf Hf O O O Hf O O O O Hf O O Li O O Li Li O Li O Li Ba Ba O Li", "tags": "1110101001101010110001001000111010000111111011110110101010000101001110101111211111112121212222212212122212221221222111112111222111222211221221211111111111111", "positions_angstrom": [[10.133, 0.555, 11.786], [6.698, 9.752, 10.449], [1.007, 4.644, 11.149], [6.634, 8.382, 7.464], [5.209, 9.474, 11.361], [3.826, 2.789, 8.778], [7.691, 8.852, 11.416], [9.465, 2.589, 8.231], [0.504, 2.255, 7.767], [9.846, 8.832, 13.007], [2.081, 7.341, 9.737], [0.215, 10.23, 7.725], [7.72, 8.151, 14.126], [9.564, 5.928, 6.044], [6.882, 0.797, 10.461], [0.152, 10.073, 6.089], [0.345, 3.198, 11.596], [7.265, 4.21, 11.292], [8.408, 1.641, 5.794], [4.251, 2.934, 7.239], [5.741, 6.997, 7.465], [3.822, 0.597, 12.956], [5.97, 5.375, 7.386], [7.142, 5.053, 6.323], [6.184, 6.305, 11.215], [5.689, 0.572, 6.057], [8.088, 7.968, 6.92], [10.138, 7.206, 8.354], [-0.004, 1.798, 10.84], [1.636, 5.269, 14.979], [6.07, 4.887, 10.368], [8.391, 1.663, 7.429], [3.379, 3.468, 10.121], [6.766, 9.087, 8.906], [2.854, 0.858, 6.102], [1.548, 0.157, 5.43], [4.211, 0.313, 5.387], [1.244, 1.076, 9.952], [0.507, 7.251, 9.74], [4.654, 8.857, 13.966], [4.521, 4.51, 10.602], [7.988, 0.376, 15.438], [2.002, 4.245, 9.922], [4.683, 4.481, 6.939], [8.383, 8.133, 12.683], [0.236, 9.488, 11.793], [1.798, 9.528, 12.111], [9.355, 2.232, 9.792], [3.076, 2.492, 6.177], [5.101, 10.002, 12.944], [0.097, 5.844, 10.601], [6.43, 4.784, 8.822], [10.379, 8.582, 10.502], [9.149, 4.119, 7.835], [7.331, 5.601, 12.235], [2.651, 0.53, 7.712], [1.964, 5.093, 12.408], [9.586, 7.378, 6.821], [9.504, 0.503, 5.396], [8.792, 3.213, 5.396], [6.974, 1.133, 5.206], [3.21, 2.293, 11.225], [6.045, 9.573, 6.551], [3.767, 2.215, 12.762], [5.433, 1.809, 7.093], [8.686, 4.574, 6.341], [7.424, 2.684, 14.183], [6.9, 1.218, 14.589], [2.568, 4.596, 13.896], [1.196, 0.878, 8.346], [6.476, 0.307, 13.286], [10.424, 8.464, 5.924], [8.568, 1.866, 19.133], [1.821, -0.289, 15.512], [6.479, 7.315, 16.845], [4.933, 5.95, 17.39], [10.322, 0.571, 20.931], [3.234, 3.341, 18.645], [5.048, 7.411, 19.016], [8.557, 4.367, 18.462], [5.079, 1.015, 17.29], [10.323, 3.206, 18.497], [10.334, 8.099, 18.54], [6.978, 8.31, 18.499], [6.822, 4.35, 22.319], [1.629, 1.919, 19.071], [5.074, 8.302, 22.684], [5.012, 1.994, 19.059], [5.074, 6.934, 21.214], [1.503, 4.432, 18.792], [3.318, 3.1, 20.734], [6.822, 5.818, 20.925], [10.326, 3.1, 20.737], [10.322, 4.349, 22.322], [3.32, 0.571, 20.928], [8.4, 0.725, 17.434], [5.069, 3.053, 22.684], [1.575, 8.299, 22.685], [5.206, 2.857, 12.8], [10.321, 5.819, 20.929], [6.5, -0.324, 17.966], [1.574, 3.052, 22.696], [1.571, 0.242, 22.746], [8.572, 0.245, 22.745], [10.303, 1.452, 17.199], [8.569, 5.497, 22.743], [6.829, 3.098, 20.736], [5.073, 0.243, 22.738], [5.168, 4.628, 18.896], [5.073, 1.684, 21.213], [6.83, 8.347, 20.73], [1.727, 0.617, 17.185], [1.572, 6.934, 21.211], [1.571, 5.496, 22.743], [8.573, 6.936, 21.211], [1.502, 5.57, 17.011], [6.907, 2.137, 17.213], [10.596, 7.062, 16.892], [5.427, 1.528, 15.295], [1.613, 7.064, 19.076], [10.322, 9.596, 22.317], [3.123, 8.397, 18.599], [1.341, 9.52, 18.387], [2.689, 2.929, 13.756], [3.324, 5.82, 20.929], [6.825, 9.599, 22.315], [10.324, 8.348, 20.73], [8.869, 9.314, 17.802], [6.871, 3.464, 18.695], [8.556, 7.169, 19.104], [1.572, 1.687, 21.22], [8.574, 1.688, 21.218], [3.321, 9.595, 22.315], [8.577, 3.054, 22.695], [6.122, 4.617, 16.372], [10.564, 4.204, 16.78], [3.321, 4.348, 22.32], [6.826, 0.57, 20.926], [3.27, 2.015, 17.064], [5.074, 5.496, 22.746], [8.576, 8.302, 22.687], [5.745, 3.864, 14.552], [3.322, 8.347, 20.728], [3.377, 4.68, 17.076], [3.283, 8.906, 15.645], [3.762, 9.972, 17.514], [4.112, 5.067, 14.047], [2.166, -0.156, 13.768], [9.004, 9.408, 14.792], [8.619, 6.542, 12.271], [6.887, 2.063, 11.777], [3.307, 7.259, 16.949], [2.816, 0.237, 11.033], [3.557, 7.275, 11.72], [8.608, 5.673, 15.913], [6.865, 5.296, 13.725], [6.138, 8.071, 14.989]]}, "run_times": ["melt and quench of 2 cells with the learned potential PET-MAD, 64 runs (157 atoms): 1,957 to 4,808 s each on 4 vCPUs (AMD EPYC, Intel Xeon).", "r²SCAN relaxation, 126 runs (157 atoms): 85 to 944 s each on 16 vCPUs (AMD EPYC, Intel Xeon).", "HSE06 single point, 4 runs (157 atoms): 383 to 562 s each on 16 vCPUs (AMD EPYC)."]}